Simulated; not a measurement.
{"film": "amorphous In–Ga oxide (In:Ga = 1:5)", "defect": "one added H", "series": "Added H atoms in amorphous In–Ga oxide (In:Ga = 1:5), from site to site", "method": "Plane-wave PAW DFT in our DFT code, at the one k-point (¼, ¼, ¼) and at the film's own fixed lattice. r²SCAN found the structures, with the middle of a smooth cutoff at 330 eV in the searches and then at 540 eV. HSE06, DD-PBE0 and HISS are single points at those structures, at 510 eV. DD-PBE0 has 1/ε∞ = 0.298 of exact exchange, by the film's calculated ε∞, and HISS is a double range-separated hybrid. An even number of electrons was relaxed without spin, and then tested for a lower magnetic state in r²SCAN, but in the hybrids only at saddles with a narrow gap. \"HSE06, relaxed\" is no single point, but has each structure converged again in HSE06. At each charge DFT relaxed starting structures about the site, and for a full shell that stayed there a learned potential proposed more. The lowest form at the site was taken, which needn't be the lowest in the cell. Where hops were searched, it then settled, step by step, into any lower minimum that it reaches with its electrons kept, either over less than 0.2 eV or, if that minimum is no hop away, by a way no higher than its lowest hop. Values are for the settled form unless they say otherwise. H was searched throughout one sphere, of radius 3.5 Å about an O, so its forms lie at different places. At +1 it's a hydroxyl. At −1 it was searched as H⁻ on metal, and separately as a hydroxyl beside two electrons that metals trap within 4.2 Å of the H, and a level takes the lower of those in each method unless it says otherwise. That second search mostly began by drawing two metals together as the O between them made way. It had no learned potential, hops or settling, so how fast its form arises is unknown, and charge 0 wasn't started from it. A formation energy has the Fermi level at the conduction edge, counts O from ½O₂ and H from ½H₂ at rest, and has Kumagai and Oba's correction for a charge's images. A level (q/q′) is the Fermi level at which those charges tie. Levels are counted from the same method's conduction edge in the perfect cell, with its atoms at rest, so a negative one is in the gap and a positive one in the band. That edge is at Γ, from a 2×2×2 mesh. Electrons that spread over more than a quarter of the atoms are the band's, and give no value. Atoms' shares and charges, lengths and harmonic wavenumbers are r²SCAN's. A free energy adds the ideal gas and three modes for each atom that comes or goes, and no other change in the film's vibrations or edges. To see whether the glass itself had relaxed, each full shell's form was undone, with any missing O put back in the best of up to 25 holes. A form one hop away wasn't, and may include such a gain. It's the end of one of the lowest few hops, and others may end lower. In, Ga and Zn count as bonded to O within 2.65, 2.35 and 2.5 Å, and to H within 2.45, 2.2 and 2.25. A bond to O is broken or made if it passes that by 0.15 Å on both sides. Coordinates are in Å from the O, the vacant site, the H or the middle of two H.", "film's_making": "The film is modelled by 8 cubic, periodic and stoichiometric cells of 180 atoms, with no surface and no hydrogen of their own. A learned potential cooled each from a melt, at 10 K/ps from 1,900 to 700 K, at no pressure. r²SCAN relaxed the cells to zero pressure, though a cube keeps a shear stress of about 1 GPa, and aged them: it put a vacancy (neutral, and +2) or a proton at each O, or a hydride beside each metal atom, relaxed, undid that and relaxed again, and kept any form that was over 0.04 eV lower with no O–O or metal–metal bond. A wider search can still find lower ones. A sputtered or ALD film isn't made so, and its structure may differ.", "known_errors": "At 34 sites r²SCAN's search was repeated with twice the effort and another seed. Of their 60 forms, 49 kept their energy within 0.05 eV. Seven came out lower, by up to 0.4 eV (about 30% of r²SCAN's gap), and four higher, by up to 0.75. Forms in five compositions were relaxed again in cells eight times as large, in r²SCAN at the lower cutoff and with no new search. Some bare vacancies then gave their electrons to the band, and fell by 0.4 to 1.5 eV (30% of r²SCAN's gap or more), so the small cell can hold forms that a film wouldn't. They were all three neutral ones whose filled level lay within 0.3 eV of the conduction edge, three of 13 from there to 0.7, and seven of nine at +1 within 0.6, but none of 13 deeper forms. With electrons kept at the defect, 39 levels moved by 0.05 eV (root mean square; 4% of that gap), and 81 formation energies by 0.06, but 20 others, in which more than five atoms move over 0.5 Å, by 0.18 (15%). At the same structures, 16 r²SCAN levels differed in VASP by 0.04 eV, and 40 formation energies by 0.07 (root mean squares; 3 and 5% of the gap). From each method's conduction edge, 29 levels lay on average 0.57 eV higher in r²SCAN than in the RPA with G₀W₀'s edge, and 0.40 higher in HSE06 (19 and 14% of G₀W₀'s gap). DD-PBE0's and HISS's differed from the RPA's by 2 and 5% of it (root mean squares), though their gaps are 17% wider. Those tests were made before the hydroxyl was searched at −1. With about twice the starts its energy stayed within 0.05 eV at 17 of 24 sites, fell at six, by up to 0.3 eV (about 25% of r²SCAN's gap), and rose at one, by 0.4. A site then also starts from the whole cell's other minima, which lowered about one in eight, by a median of 0.3 eV and up to 1.2. Others may be missed by as much. In cells eight times as large, 20 forms with two electrons trapped beside one H were relaxed again too. Five of the nine whose filled level lay over r²SCAN's conduction edge or within 0.3 eV of it gave them to the band, but none of 11 deeper ones. With their electrons kept, their levels moved by 0.05 eV (root mean square; 3% of r²SCAN's gap). With the hydroxyl, 13 r²SCAN levels differed in VASP by 0.02 eV (2% of the gap), and 11 lay on average 0.57 eV over the RPA's, HSE06's 0.36 over, DD-PBE0's 0.04 under and HISS's 0.06 over (19, 12, 1 and 2% of G₀W₀'s gap). The correction for images puts its whole charge at the H, which by a model of two point charges lowers its level by about 0.02 eV.", "lab_check": "We found no measured thermodynamic level or formation energy of this defect in an amorphous film, so those and their trends with composition are unchecked. r²SCAN and HSE06 make H a shallow donor in crystalline ZnO, In₂O₃ and β-Ga₂O₃, as H or muonium is observed to be, while DD-PBE0 and HISS put its (+1/−1) level 0.3 eV under β-Ga₂O₃'s conduction edge. In dense amorphous InGaZnO₄ each method makes the lowest H⁺ stabler than the lowest H⁻ up to the conduction edge, in all eight cells, and in HSE06 no neutral atom was stable at any of 58 sites, as measured carriers and muons imply. A hydroxyl beside two trapped electrons, which was searched after that check, is stabler than the cell's lowest H⁺ at the edge in one of them in DD-PBE0 and HISS, and in none in r²SCAN or HSE06. With no bar set, H⁻'s filled level there (at the 50 or so sites where it stood out from the valence band) was on average 27% shallower in HSE06 than a measured state that grows with H but may be OH's, and 3 to 6% deeper in HISS and DD-PBE0. Five of hydrogen's harmonic wavenumbers in crystalline ZnO and In₂O₃ were 5.3% from measured ones in r²SCAN (root mean square, with the stretches' anharmonicity taken out), which just misses our bar of 5%. HSE06's gap of amorphous InGaZnO₄ is 21% under measured ones, and DD-PBE0's and HISS's are 8 to 9% over.", "cell": {"atoms": "In12 Ga60 O108", "side_Å": 12.97, "film's_density_g/cm³": 5.5}, "site": "cell 1, site 116, an O that was chosen at random, apart from its cell's others", "cell's_gap_eV": {"r²SCAN": 2.09, "HSE06": 3.2, "DD-PBE0": 4.38, "HISS": 4.18, "HSE06, relaxed": 3.23}, "calculated_static_permittivity_in_the_correction": 11.8, "charges": [{"charge": "+1", "starting_structures": "58, of which 11 went to another place or bonding", "hydrogen_is": "a hydroxyl", "hydrogen": [{"nearest_O_Å": 0.978, "next_O_Å": 1.9, "between_those_O_Å": 2.75, "nearest_O's_metals": "Ga at 1.87 Å (5 O), In at 2.19 Å (5 O)", "Bader_charge_e": 0.61}], "from_the_chosen_site_Å": 2.64, "film's_change": {"furthest_move": "O by 0.28 Å", "bonds_broken": "1 Ga–O"}, "atoms_within_3.5_Å_xyz": "H 0.00 0.00 0.00; O 0.19 -0.92 0.26; O 0.65 1.51 -0.94; Ga 0.51 -1.88 -1.32; Ga 2.09 1.44 0.17; O 1.49 1.02 1.91; In -0.88 -1.63 2.03; Ga -0.78 2.61 -0.73; O 1.15 -0.52 -2.59; O -1.47 0.31 2.47; O -2.32 1.85 -0.08; Ga 2.21 -0.85 1.80; O 3.00 -0.16 0.14; O -1.31 -1.96 -2.01; Ga 0.29 1.11 -3.12", "H's_wavenumbers_cm⁻¹": [3499, 1047, 728], "formation_energy_eV": {"r²SCAN": -0.55, "HSE06": -0.35, "DD-PBE0": 0.11, "HISS": -0.06, "HSE06, relaxed": -0.32}, "of_which_the_images'_correction_in_r²SCAN_eV": 0.12, "to_add_for_a_free_energy_eV": {"for its H, against 0.05 bar of H₂": {"100 °C": 0.44}}}, {"charge": "0", "searched_without": "any start from the hydroxyl beside trapped electrons, which with one electron may be a form too, and the lowest", "starting_structures": "2, of which 2 gave electrons to the conduction band", "no_form": "r²SCAN found none here, and the hybrids weren't tried."}, {"charge": "−1", "searched_as": "H⁻ on metal", "starting_structures": "45, of which 8 went to another place or bonding and 14 gave electrons to the conduction band", "hydrogen_is": "H on metal", "hydrogen": [{"nearest_O_Å": 2.305, "its_metals": "Ga at 1.69 Å (4 O), Ga at 1.83 Å (4 O)", "Bader_charge_e": -0.51}], "from_the_chosen_site_Å": 2.21, "film's_change": {"furthest_move": "O by 0.46 Å", "bonds_made": "1 In–O"}, "atoms_within_3.5_Å_xyz": "H 0.00 0.00 0.00; Ga -0.83 0.05 -1.47; Ga -0.38 1.60 0.80; Ga 1.79 -1.16 -0.73; O 1.37 -1.49 1.11; O -1.02 1.90 -0.94; O -0.98 0.44 2.16; O 0.65 -0.89 -2.15; O -2.46 -0.68 -0.88; O 1.30 1.83 1.54; Ga -0.10 -1.28 2.51; O 2.78 0.41 -0.72; O -1.61 -2.11 1.66; In -2.97 -0.62 1.21; O 0.25 -3.44 -0.44; Ga 3.01 1.55 0.87; O 1.03 2.11 -2.59", "H's_wavenumbers_cm⁻¹": [1580, 1285, 720], "highest_filled_Kohn–Sham_level_with_over_8%_on_H,_where_near_or_over_the_valence_edge_eV": {"r²SCAN": -1.52, "HSE06": -2.43, "DD-PBE0": -3.56, "HISS": -3.26, "HSE06, relaxed": -2.45}, "formation_energy_eV": {"r²SCAN": 1.15, "HSE06": 1.0, "DD-PBE0": 0.52, "HISS": 0.73, "HSE06, relaxed": 0.97}, "of_which_the_images'_correction_in_r²SCAN_eV": 0.12, "a_lower_form_one_hop_away": {"hop": "H moves among the metals", "barrier_in_r²SCAN_eV": 0.68, "formation_energy_eV": {"r²SCAN": 0.69, "HSE06": 0.53, "DD-PBE0": 0.02, "HISS": 0.13, "HSE06, relaxed": 0.5}}, "to_add_for_a_free_energy_eV": {"for its H, against 0.05 bar of H₂": {"100 °C": 0.34, "250 °C": 0.46}}}, {"charge": "−1", "searched_as": "a hydroxyl beside two trapped electrons", "starting_structures": "86, of which 23 gave electrons to the conduction band, 15 went to another place or bonding and 3 trapped their charge elsewhere in the film", "hydrogen_is": "a hydroxyl", "hydrogen": [{"nearest_O_Å": 0.992, "next_O_Å": 1.61, "between_those_O_Å": 2.55, "nearest_O's_metals": "Ga at 1.97 Å (6 O), In at 2.21 Å (5 O), In at 2.63 Å (5 O)", "Bader_charge_e": 0.61}], "trapped_electrons": {"of_the_highest_filled_level": "Ga with 3 O has 23% (and gains 0.67 e), Ga with 4 O has 17% (and gains 0.51 e)", "closest_of_those_metals": "Ga–Ga at 2.48 Å, against 3.43 in the perfect film"}, "from_the_chosen_site_Å": 2.8, "film's_change": {"furthest_move": "O by 1.13 Å", "move_over_0.5_Å": "2 O and 1 Ga", "bonds_broken": "2 Ga–O", "bonds_made": "1 In–O"}, "atoms_within_3.5_Å_xyz": "H 0.00 0.00 0.00; O -0.19 -0.17 0.96; O -0.31 0.44 -1.52; Ga 0.60 -1.95 1.23; O 1.99 1.32 0.03; Ga 0.62 2.02 -1.12; In -2.23 -1.10 -0.40; In 1.39 0.97 2.01; O -0.44 2.62 0.49; O -0.92 -2.56 0.20; O 2.04 -1.91 -0.32; Ga -1.90 1.82 1.38; Ga -0.26 -0.68 -2.93; O -2.93 0.73 0.30; O 2.05 -1.06 2.15; O -1.85 -1.52 -2.46; O -1.58 0.92 2.95", "H's_wavenumbers_cm⁻¹": [3146, 1216, 952], "trapped_electrons'_Kohn–Sham_level_eV": {"r²SCAN": -0.91, "HSE06": -1.59, "DD-PBE0": -2.64, "HISS": -2.2, "HSE06, relaxed": -1.68}, "formation_energy_eV": {"r²SCAN": 1.27, "HSE06": 1.13, "DD-PBE0": 0.7, "HISS": 0.98, "HSE06, relaxed": 1.09}, "of_which_the_images'_correction_in_r²SCAN_eV": 0.11, "to_add_for_a_free_energy_eV": {"for its H, against 0.05 bar of H₂": {"100 °C": 0.45}}, "relaxed_at_+1,_in_r²SCAN_at_the_lower_cutoff": {"over_the_form_given_at_+1_eV": 0.83, "film's_furthest_atom_from_its_first_place_Å": 0.62}}], "level_(+1/−1)_from_the_conduction_edge_eV": {"r²SCAN": 0.85, "HSE06": 0.68, "DD-PBE0": 0.21, "HISS": 0.39, "HSE06, relaxed": 0.65}, "that_level_with_each_form_at_−1_eV": {"searched as H⁻ on metal": {"r²SCAN": 0.85, "HSE06": 0.68, "DD-PBE0": 0.21, "HISS": 0.39, "HSE06, relaxed": 0.65}, "searched as a hydroxyl beside two trapped electrons": {"r²SCAN": 0.91, "HSE06": 0.74, "DD-PBE0": 0.29, "HISS": 0.52, "HSE06, relaxed": 0.71}}, "that_level_with_the_lower_forms_one_hop_away_eV": {"r²SCAN": 0.62, "HSE06": 0.44, "DD-PBE0": -0.04, "HISS": 0.09, "HSE06, relaxed": 0.41}, "stable_charge_at_the_conduction_edge,_before_any_hop": {"r²SCAN": "+1", "HSE06": "+1", "DD-PBE0": "+1", "HISS": "+1", "HSE06, relaxed": "+1"}, "those_methods_agree_on_it": true, "notes": ["In DD-PBE0, the other charge is the stable one after that hop."], "note_on_the_runs": "A run of rough relaxations has up to four, with the time of all and the steps of the longest.", "run_times": ["rough r²SCAN relaxations of a search, in our DFT code, 55 runs (180 to 181 atoms): 97 to 2,695 s each on 4 vCPUs (AMD EPYC, AMD EPYC 9755, Intel Xeon).", "relaxations with a learned potential, and not DFT, 2 runs (181 atoms): 8 s each on one shared H100.", "r²SCAN relaxation and single point, in our DFT code, 3 runs (181 atoms): 394 to 605 s each on 8 vCPUs (AMD EPYC 9755, Intel Xeon).", "single points in HSE06, DD-PBE0, HISS, with the search for lower states, in our DFT code, 3 runs (181 atoms): 44 to 64 s each on one H100.", "HSE06 relaxation and single point, in our DFT code, 3 runs (181 atoms): 25 to 31 s each on one H100.", "r²SCAN force constants by finite differences, in our DFT code, 3 runs (181 atoms): 618 to 873 s each on 8 vCPUs (AMD EPYC 9755, Intel Xeon).", "the molecule H₂ in each method, in our DFT code (2 atoms): 52 s on one H200.", "rough r²SCAN relaxations of a search, in our DFT code (180 atoms): 7 s on one H200.", "r²SCAN relaxation and single point, in our DFT code (180 atoms): 11 s on one H200.", "single points in HSE06, DD-PBE0, HISS, with the search for lower states, in our DFT code (180 atoms): 41 s on one H200.", "HSE06 relaxation and single point, in our DFT code (180 atoms): 24 s on one H200.", "single points in r²SCAN, HSE06, DD-PBE0, HISS, with the search for lower states, in our DFT code (180 atoms): 135 s on one H200.", "single points in HSE06, with the search for lower states, in our DFT code (180 atoms): 35 s on one H200."]}